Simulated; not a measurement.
{"formula": "HfCoSn", "space_group": "P-62m", "property": "magnetic moments under pressure", "method": {"name": "r²SCAN, from cells of slightly less and more volume with the shape and atoms relaxed, at 0 K", "program": "dft", "known_error": "In our tests of r²SCAN on three strongly magnetic metals, the net moment's fall with pressure was within 12% of the measured one in two of them, but three times too small in YFe₂, and in 29 crystals whose d ln m/d ln V was 1 or more, another meta-GGA found no magnetic order in half, and typically differed by a factor of two in the rest."}, "notes": ["The values leave out spin–orbit coupling.", "The remaining notes are on the crystal's structure and ground state.", "r²SCAN puts the magnetic metals Cr, Fe and Co too low in energy beside many of their compounds, so one that has been made can seem unstable, most of all where that element is among its competing phases.", "r²SCAN can give a metal moments that are too large, or that the real one lacks, and can choose the wrong order."], "values": {"log_moment_slope_with_log_volume": 1.68, "hydrostatic_bulk_modulus_GPa": 148}, "structure": {"cell": {"a": 7.108, "c": 3.544}, "sites": [["Hf", "3f", 0.3943, 0, 0], ["Co", "1a", 0, 0, 0], ["Co", "2d", "1/3", "2/3", 0.5], ["Sn", "3g", 0.7349, 0, 0.5]], "relaxed_in": "r²SCAN", "starting_structure": "a calculated one from the Materials Project"}, "ground_state": {"method": "r²SCAN", "program": "dft", "energy_above_hull_meV_per_atom": 13, "magnetic_order": "antiferromagnetic"}, "notes_on_the_results": {"notes": ["With 2% less and more volume (steps of 0.02 in ln V), and the shape and atoms relaxed, in the same magnetic order, the pressure changes by +3.10 and −2.83 GPa, which is a bulk modulus of 148 GPa. Each 1% of volume changes a by 0.29% and c by 0.42%.", "The integral of the spin density's size, which is 0.34 μB per atom, changes by −3.33% when squeezed and by +3.40% when stretched, so d ln m/d ln V is 1.68.", "The remaining notes are on the crystal's structure and ground state.", "The crystal's relaxation began in space group P-62c with 18 atoms in the primitive cell, and ended within 0.03 Å of the higher symmetry of space group P-62m."]}, "run_times": {"this_property": ["r²SCAN relaxation in a fixed cell, 5 runs (18 atoms, 7×7×7 k-mesh, spin-polarised): from 60 s (1 step) to 2.2 min (3 steps) on 16 vCPUs (AMD EPYC), summing to 7.5 min."]}}